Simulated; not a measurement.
{"formula": "BaNb2O6", "space_group": "C222_1", "property": "electric field gradients and quadrupole couplings", "method": {"name": "r²SCAN", "program": "dft", "known_error": "In our tests on 74 crystals, 83 quadrupole couplings of various elements lay typically 10% from the measured ones, and within 25% four times in five, though small ones can be far off."}, "notes": ["The gradients are for atoms at rest. Vzz is the tensor's principal value of largest size. A coupling is the size of eQVzz/h, for the isotope's tabulated quadrupole moment Q (Stone, IAEA, INDC(NDS)-0833, 2021). A site's number counts its element's sites in the structure's order.", "The remaining notes are on the crystal's structure and ground state.", "A real form can lie above another if it is made at high pressure or temperature. DFT can also misrank two forms, as r²SCAN puts rutile above anatase, and hcp Co above bcc.", "In a wide-gap oxide of Ti, V, Nb, Ta, Mo or W, the gap in r²SCAN is typically 0 to 15% below the measured edge of absorption, by our tests."], "caution": "Some of these results are doubtful; see the notes after them.", "structure": {"cell": {"a": 7.821, "b": 12.278, "c": 10.34}, "sites": [["Ba", "4b", 0, 0.0735, 0.25], ["Ba", "4b", 0, 0.6304, 0.25], ["Nb", "8c", 0.2285, 0.3617, 0.0722], ["Nb", "8c", 0.2319, 0.1432, 0.9228], ["O", "4a", 0.1979, 0, 0], ["O", "4a", 0.8091, 0, 0], ["O", "8c", -0.0002, 0.3799, 0.4648], ["O", "8c", -0.0021, 0.1589, 0.6145], ["O", "8c", 0.2197, 0.2009, 0.3914], ["O", "8c", 0.2148, 0.4189, 0.25], ["O", "8c", 0.2192, 0.2035, 0.1078]], "relaxed_in": "r²SCAN", "starting_structure": "a measured one from the Crystallography Open Database"}, "values": {"sites": {"Ba1": {"Vzz_1e21_V_per_m2": -2.71, "asymmetry": 0.69, "isotope": "137Ba", "quadrupole_coupling_size_MHz": 15.5, "highest_NQR_line_MHz": 8.34}, "Ba2": {"Vzz_1e21_V_per_m2": 4.64, "asymmetry": 0.32, "isotope": "137Ba", "quadrupole_coupling_size_MHz": 26.5, "highest_NQR_line_MHz": 13.5}, "Nb1": {"Vzz_1e21_V_per_m2": -4.06, "asymmetry": 0.46, "Vzz_axis": "at 83° to its shortest bond (to O)", "isotope": "93Nb", "quadrupole_coupling_size_MHz": 31.4, "highest_NQR_line_MHz": 5.15}, "Nb2": {"Vzz_1e21_V_per_m2": -5.14, "asymmetry": 0.82, "Vzz_axis": "towards a neighbouring O", "isotope": "93Nb", "quadrupole_coupling_size_MHz": 39.8, "highest_NQR_line_MHz": 6.25}, "O1": {"Vzz_1e21_V_per_m2": 2.25, "asymmetry": 0.47, "isotope": "17O", "quadrupole_coupling_size_MHz": 1.39, "highest_NQR_line_MHz": 0.401}, "O2": {"Vzz_1e21_V_per_m2": -2.64, "asymmetry": 0.85, "isotope": "17O", "quadrupole_coupling_size_MHz": 1.64, "highest_NQR_line_MHz": 0.443}, "O3": {"Vzz_1e21_V_per_m2": 1.31, "asymmetry": 0.6, "isotope": "17O", "quadrupole_coupling_size_MHz": 0.812, "highest_NQR_line_MHz": 0.229}, "O4": {"Vzz_1e21_V_per_m2": 0.94, "asymmetry": 0.84, "isotope": "17O", "quadrupole_coupling_size_MHz": 0.582, "highest_NQR_line_MHz": 0.158}, "O5": {"Vzz_1e21_V_per_m2": 1.61, "asymmetry": 0.67, "isotope": "17O", "quadrupole_coupling_size_MHz": 0.994, "highest_NQR_line_MHz": 0.278}, "O6": {"Vzz_1e21_V_per_m2": -2.55, "asymmetry": 0.31, "isotope": "17O", "quadrupole_coupling_size_MHz": 1.58, "highest_NQR_line_MHz": 0.465}, "O7": {"Vzz_1e21_V_per_m2": -1.75, "asymmetry": 0.51, "isotope": "17O", "quadrupole_coupling_size_MHz": 1.08, "highest_NQR_line_MHz": 0.31}}}, "ground_state": {"method": "r²SCAN", "program": "dft", "energy_above_hull_meV_per_atom": 7, "magnetic_order": "none"}, "notes_on_the_results": {"notes": ["By Löwdin's projections, Nb1's d orbitals hold 3.03 electrons, and dxy + dx²−y² − (dxz + dyz)/2 − dz² is 0.00, with z along the axis of Vzz; Nb2's d orbitals hold 3.03 electrons, and dxy + dx²−y² − (dxz + dyz)/2 − dz² is 0.00, with z along the axis of Vzz. These counts move charge from anions to cations, so they compare only between sites with like neighbours, and to about 0.03 electron. A positive imbalance makes Vzz more positive, but uneven p orbitals, which aren't counted, often outweigh it.", "Where the asymmetry is near 1, Vzz's sign and axis say little.", "The remaining notes are on the crystal's structure and ground state.", "The crystal lies 7 meV per atom above another structure of this formula, a measured one (COD 1534920) in space group P2_1/c."]}, "run_times": {"this_property": ["r²SCAN single point with electric field gradients (36 atoms, 96 k-points): 12 s on 16 vCPUs (AMD EPYC).", "r²SCAN single point (36 atoms, 96 k-points): 20 s on 16 vCPUs (AMD EPYC).", "Together these used 8.5 vCPU-minutes."]}}